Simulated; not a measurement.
{"formula": "CeMoO4Cl", "space_group": "Pc", "property": "the gap and the moments in a hybrid functional", "method": {"name": "a hybrid functional, starting from the crystal as relaxed in r²SCAN+U (U = 1 eV on Ce and 2.7 eV on Mo)", "program": "dft", "settings": {"hybrid": "r2SCAN0"}, "run_in": "r²SCAN0", "as_run": ["The DFT code calculated the crystal as relaxed in r²SCAN+U, with no atom moved and in its magnetic order, in r²SCAN0, which has 25% exact exchange at every range, with the rest of exchange and correlation from r²SCAN."], "in_general": "Bands and any moments are made self-consistent in the hybrid from the ground state's magnetic order, with atoms held and without spin–orbit coupling. The less a crystal screens, the more exact exchange it needs. In our tests against 125 nonmagnetic solids' measured gaps, HSE06 was mostly nearer where PBE0 gave under 5 eV, which averaged 0.5 too wide. PBE0 was nearer above. Beyond 6.5 eV both fell short. The DFT code gives the levels and the moments, and our own scripts find the band edges among them."}, "notes": ["The DFT code calculated the crystal as relaxed in r²SCAN+U, with no atom moved and in its magnetic order, in r²SCAN0, which has 25% exact exchange at every range, with the rest of exchange and correlation from r²SCAN."], "structure": {"cell": {"a": 9.585, "b": 5.846, "c": 7.906, "beta": 90.02}, "sites": [["Ce", "2a", 0, 0.053, 0], ["Ce", "2a", 0.419, 0.4463, 0.2489], ["Mo", "2a", 0.5666, 0.0019, 0.0325], ["Mo", "2a", 0.8526, 0.494, 0.7816], ["O", "2a", 0.4745, 0.2686, 0.5256], ["O", "2a", 0.4811, 0.2619, 0.9672], ["O", "2a", 0.5534, 0.0662, 0.2518], ["O", "2a", 0.6733, 0.5079, 0.2438], ["O", "2a", 0.7459, 0.016, 0.4973], ["O", "2a", 0.8649, 0.4318, 0.0013], ["O", "2a", 0.9391, 0.2311, 0.2757], ["O", "2a", 0.9441, 0.2388, 0.7177], ["Cl", "2a", 0.1876, 0.4852, 0.9961], ["Cl", "2a", 0.2316, 0.0113, 0.2487]], "relaxed_in": "r²SCAN+U (U = 1 eV on Ce and 2.7 eV on Mo)", "starting_structure": "a measured one from the Crystallography Open Database"}, "values": {"band_gap_by_r²SCAN0_in_eV": 3.91}, "notes_on_the_results": {"notes": ["Band gap (r²SCAN0): 3.91 eV, from the top of the valence bands at the zone-boundary point k = (0.5, 0, 0) in the majority spin to the bottom of the conduction bands at Γ in the other. The least direct gap within one spin is 3.93 eV, at the zone-boundary point k = (0.5, 0, 0). r²SCAN+U's own gap is 1.29 eV, and direct. Here k is in the reciprocal axes of the conventional cell.", "Moments in r²SCAN0: Ce1 0.96 (0.95 before), Ce2 0.96 (0.95 before) μB, with a net moment of 1.00 μB per formula unit."]}, "run_times": {"this_calculation": ["r²SCAN0 single point with band energies (28 atoms, 18 k-points, bands at 6 k-points, spin-polarised): 85 min on 16 vCPUs (AMD EPYC)."]}}